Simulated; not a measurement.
{"film": "amorphous In–Zn oxide (In:Zn = 5:1)", "defect": "one H in an oxygen vacancy", "series": "Single H atoms in oxygen vacancies in amorphous In–Zn oxide (In:Zn = 5:1), from site to site", "method": "Plane-wave PAW DFT in our DFT code, at the one k-point (¼, ¼, ¼) and at the film's own fixed lattice. r²SCAN found the structures, with the middle of a smooth cutoff at 330 eV in the searches and then at 540 eV. HSE06, DD-PBE0 and HISS are single points at those structures, at 510 eV. DD-PBE0 has 1/ε∞ = 0.244 of exact exchange, by the film's calculated ε∞, and HISS is a double range-separated hybrid. An even number of electrons was relaxed without spin, and then tested for a lower magnetic state in r²SCAN, but in the hybrids only at saddles with a narrow gap. \"HSE06, relaxed\" is no single point, but has each structure converged again in HSE06. At each charge DFT relaxed starting structures about the site, and for a full shell that stayed there a learned potential proposed more. The lowest form at the site was taken, which needn't be the lowest in the cell. Where hops were searched, it then settled, step by step, into any lower minimum that it reaches with its electrons kept, either over less than 0.2 eV or, if that minimum is no hop away, by a way no higher than its lowest hop. Values are for the settled form unless they say otherwise. Only forms with the H on metal were searched, and a hydroxyl beside trapped electrons may lie lower. Further electrons count as the defect's if a metal within 4.2 Å of the H has a good share of them, so their trap may be a new bond beside it. Some starts at −1 moved metals or an O by 1 to 3 Å to make room for one, and how fast such a form arises is unknown. The learned potential followed up only the first round of those starts, and only where that gave a new or lower form. A formation energy has the Fermi level at the conduction edge, counts O from ½O₂ and H from ½H₂ at rest, and has Kumagai and Oba's correction for a charge's images. A level (q/q′) is the Fermi level at which those charges tie. Levels are counted from the same method's conduction edge in the perfect cell, with its atoms at rest, so a negative one is in the gap and a positive one in the band. That edge is at Γ, from a 2×2×2 mesh. Electrons that spread over more than a quarter of the atoms are the band's, and give no value. Atoms' shares and charges, lengths and harmonic wavenumbers are r²SCAN's. A free energy adds the ideal gas and three modes for each atom that comes or goes, and no other change in the film's vibrations or edges. To see whether the glass itself had relaxed, each full shell's form was undone, with any missing O put back in the best of up to 25 holes. A form one hop away wasn't, and may include such a gain. It's the end of one of the lowest few hops, and others may end lower. In, Ga and Zn count as bonded to O within 2.65, 2.35 and 2.5 Å, and to H within 2.45, 2.2 and 2.25. A bond to O is broken or made if it passes that by 0.15 Å on both sides. Coordinates are in Å from the O, the vacant site, the H or the middle of two H.", "film's_making": "The film is modelled by 7 cubic, periodic and stoichiometric cells of 174 atoms, with no surface and no hydrogen of their own. A learned potential cooled each from a melt, at 30 K/ps from 1,900 to 700 K, at no pressure. Most compositions were cooled more slowly, but those like this one then tend to crystallise. 1 more of this film's cells was dropped for beginning to crystallise. r²SCAN relaxed the cells to zero pressure, though a cube keeps a shear stress of about 1 GPa, and aged them: it put a vacancy (neutral, and +2) or a proton at each O, or a hydride beside each metal atom, relaxed, undid that and relaxed again, and kept any form that was over 0.04 eV lower with no O–O or metal–metal bond. A wider search can still find lower ones. A sputtered or ALD film isn't made so, and its structure may differ.", "known_errors": "At 34 sites r²SCAN's search was repeated with twice the effort and another seed. Of their 60 forms, 49 kept their energy within 0.05 eV. Seven came out lower, by up to 0.4 eV (about 30% of r²SCAN's gap), and four higher, by up to 0.75. Forms in five compositions were relaxed again in cells eight times as large, in r²SCAN at the lower cutoff and with no new search. Some bare vacancies then gave their electrons to the band, and fell by 0.4 to 1.5 eV (30% of r²SCAN's gap or more), so the small cell can hold forms that a film wouldn't. They were all three neutral ones whose filled level lay within 0.3 eV of the conduction edge, three of 13 from there to 0.7, and seven of nine at +1 within 0.6, but none of 13 deeper forms. With electrons kept at the defect, 39 levels moved by 0.05 eV (root mean square; 4% of that gap), and 81 formation energies by 0.06, but 20 others, in which more than five atoms move over 0.5 Å, by 0.18 (15%). At the same structures, 16 r²SCAN levels differed in VASP by 0.04 eV, and 40 formation energies by 0.07 (root mean squares; 3 and 5% of the gap). From each method's conduction edge, 29 levels lay on average 0.57 eV higher in r²SCAN than in the RPA with G₀W₀'s edge, and 0.40 higher in HSE06 (19 and 14% of G₀W₀'s gap). DD-PBE0's and HISS's differed from the RPA's by 2 and 5% of it (root mean squares), though their gaps are 17% wider. Those tests were made before starts that rearrange the film were added at −1. With about twice the starts, that form's energy then stayed within 0.05 eV at 11 of 16 sites, fell at two, by up to 0.7 eV (about half of r²SCAN's gap), and rose at three, by up to 0.5. In cells eight times as large, 20 forms with two electrons trapped beside one H were relaxed again too. Five of the nine whose filled level lay over r²SCAN's conduction edge or within 0.3 eV of it gave them to the band, but none of 11 deeper ones. With their electrons kept, their levels moved by 0.05 eV (root mean square; 3% of r²SCAN's gap). ", "lab_check": "We found no measured thermodynamic level or formation energy of this defect in an amorphous film, so those and their trends with composition are unchecked. In crystalline ZnO, r²SCAN makes H on an O site a shallow donor, as is observed. Five of hydrogen's harmonic wavenumbers in crystalline ZnO and In₂O₃ were 5.3% from measured ones in r²SCAN (root mean square, with the stretches' anharmonicity taken out), which just misses our bar of 5%. This defect's two were 8% low and 5% high. HSE06's gap of amorphous InGaZnO₄ is 21% under measured ones, and DD-PBE0's and HISS's are 8 to 9% over.", "cell": {"atoms": "In60 Zn12 O102", "side_Å": 13.24, "film's_density_g/cm³": 6.63}, "site": "cell 3, site 108 (In3), an O that was chosen at random, apart from its cell's others", "that_O_in_the_perfect_film": {"its_metals_(and_how_many_O_each_has)": "In at 2.03 Å (5 O), In at 2.06 Å (6 O), In at 2.08 Å (6 O)", "Bader_charge_e": -1.28, "electron's_potential_energy_over_the_mean_at_O_eV": 0.02, "atoms_within_3.5_Å_xyz": "O 0.00 0.00 0.00; In -1.93 0.61 0.04; In 1.60 -0.25 -1.28; In 0.77 -0.64 1.83; O 0.40 -2.70 1.09; O 2.78 -0.49 0.86; O -1.77 1.64 1.89; O 1.14 -2.30 -1.73; O 1.85 1.91 -1.66; O -2.36 0.06 -2.09; O 1.26 1.40 2.54; O -2.87 -1.37 0.49; O -1.40 -1.03 2.79; O -1.12 2.71 -1.57; O 0.59 0.11 -3.42"}, "cell's_gap_eV": {"r²SCAN": 0.94, "HSE06": 1.91, "DD-PBE0": 2.54, "HISS": 2.8, "HSE06, relaxed": 2.0}, "calculated_static_permittivity_in_the_correction": 15.4, "charges": [{"charge": "+1", "starting_structures": "28", "hydrogen_is": "H on metal", "hydrogen": [{"nearest_O_Å": 2.739, "its_metals": "In at 1.95 Å (5 O), In at 1.98 Å (5 O), In at 2.18 Å (5 O)", "Bader_charge_e": -0.48}], "from_the_chosen_site_Å": 0.15, "film's_change": {"furthest_move": "O by 0.68 Å", "move_over_0.5_Å": "1 O", "bonds_broken": "1 In–O", "bonds_made": "1 In–O"}, "atoms_within_3.5_Å_xyz": "H 0.00 0.00 0.00; In -1.84 0.63 -0.08; In 1.50 -0.34 -1.25; In 0.67 -0.79 1.92; O -2.29 -1.46 0.35; O 2.56 -0.56 0.79; O 1.67 1.77 -1.60; O -1.78 1.50 1.85; O 0.36 -2.76 1.12; O 1.13 1.25 2.52; O 0.99 -2.35 -1.68; O -1.21 2.45 -1.46; O -2.45 -0.06 -2.10; O -1.44 -1.16 2.85; O 0.48 -0.02 -3.40", "H's_wavenumbers_cm⁻¹": [1342, 815, 641], "formation_energy_eV": {"r²SCAN": 2.72, "HSE06": 2.69, "DD-PBE0": 2.97, "HISS": 3.37, "HSE06, relaxed": 2.76}, "of_which_the_images'_correction_in_r²SCAN_eV": 0.09, "a_lower_form_one_hop_away": {"hop": "from H on metal to a hydroxyl", "barrier_in_r²SCAN_eV": 0.99, "formation_energy_eV": {"r²SCAN": 2.07, "HSE06": 1.82, "DD-PBE0": 2.11, "HISS": 2.45, "HSE06, relaxed": 1.89}}, "to_add_for_a_free_energy_eV": {"for its O, against 0.2 bar of O₂": {"100 °C": -0.38}, "for its H, against 0.05 bar of H₂": {"100 °C": 0.29, "250 °C": 0.41}, "note": "Those two gases can't be in equilibrium together. In H₂, water sets a far lower potential for O, which wasn't calculated."}}, {"charge": "0", "starting_structures": "2, of which 2 gave electrons to the conduction band", "no_form": "r²SCAN found none here, and the hybrids weren't tried."}, {"charge": "−1", "starting_structures": "62, of which 43 gave electrons to the conduction band, 1 trapped their charge elsewhere in the film and 2 went to another place or bonding", "hydrogen_is": "H on metal", "hydrogen": [{"nearest_O_Å": 2.524, "its_metals": "In at 1.91 Å (5 O), In at 1.98 Å (5 O)", "Bader_charge_e": -0.45}], "trapped_electrons": {"of_the_highest_filled_level": "In with 4 O has 26% (and gains 0.74 e), In with 4 O has 11% (and gains 0.37 e)", "closest_of_those_metals": "In–In at 2.95 Å, against 3.52 in the perfect film"}, "from_the_chosen_site_Å": 0.77, "film's_change": {"furthest_move": "O by 1.52 Å", "move_over_0.5_Å": "1 O", "bonds_broken": "3 In–O", "bonds_made": "1 In–O"}, "atoms_within_3.5_Å_xyz": "H 0.00 0.00 0.00; In 1.55 -0.74 -0.83; In -1.82 -0.39 0.68; O -0.56 -2.22 1.07; O 1.83 1.39 -1.28; O -2.29 -0.60 -1.54; O -1.12 2.33 -1.31; In 1.10 -1.61 2.30; O -1.75 0.89 2.35; In 0.23 1.56 -2.65; O 2.74 -0.92 1.12; O 0.55 -0.46 -3.02; O 1.23 0.64 2.91; O 1.08 -2.80 -1.25; In -0.13 2.34 2.51", "H's_wavenumbers_cm⁻¹": [1328, 834, 596], "trapped_electrons'_Kohn–Sham_level_eV": {"r²SCAN": 0.08, "HSE06": -0.39, "DD-PBE0": -0.99, "HISS": -0.84, "HSE06, relaxed": -0.6}, "formation_energy_eV": {"r²SCAN": 5.31, "HSE06": 4.92, "DD-PBE0": 4.65, "HISS": 4.91, "HSE06, relaxed": 4.85}, "of_which_the_images'_correction_in_r²SCAN_eV": 0.06, "to_add_for_a_free_energy_eV": {"for its O, against 0.2 bar of O₂": {"100 °C": -0.38}, "for its H, against 0.05 bar of H₂": {"100 °C": 0.29}, "note": "Those two gases can't be in equilibrium together. In H₂, water sets a far lower potential for O, which wasn't calculated."}}], "level_(+1/−1)_from_the_conduction_edge_eV": {"r²SCAN": 1.3, "HSE06": 1.11, "DD-PBE0": 0.84, "HISS": 0.77, "HSE06, relaxed": 1.04}, "that_level_with_the_lower_forms_one_hop_away_eV": {"r²SCAN": 1.62, "HSE06": 1.55, "DD-PBE0": 1.27, "HISS": 1.23, "HSE06, relaxed": 1.48}, "stable_charge_at_the_conduction_edge,_before_any_hop": {"r²SCAN": "+1", "HSE06": "+1", "DD-PBE0": "+1", "HISS": "+1", "HSE06, relaxed": "+1"}, "those_methods_agree_on_it": true, "formation_energy_of_this_site's_vacancy_with_no_H,_before_any_settling_elsewhere,_by_charge_eV": {"+2": {"r²SCAN": 3.09, "HSE06": 3.13, "DD-PBE0": 3.7, "HISS": 4.18, "HSE06, relaxed": 3.25}, "0": {"r²SCAN": 3.28, "HSE06": 3.06, "DD-PBE0": 3.08, "HISS": 3.6, "HSE06, relaxed": 3.08}}, "energy_of_filling_it_from_H₂,_for_each_H,_with_electrons_at_the_conduction_edge_eV": {"from charge 0 to +1": {"r²SCAN": -0.56, "HSE06": -0.37, "DD-PBE0": -0.1, "HISS": -0.23, "HSE06, relaxed": -0.31}, "from charge +2 to +1": {"r²SCAN": -0.37, "HSE06": -0.44, "DD-PBE0": -0.73, "HISS": -0.81, "HSE06, relaxed": -0.49}}, "notes": ["At charge −1, in r²SCAN, the highest filled level lies over the conduction edge or within 0.3 eV of it, so in a larger cell the band may take its electrons.", "At charge −1, a start in which the vacancy or its H went to another place or bonding lay 0.2 eV lower in the search."], "note_on_the_runs": "A run of rough relaxations has up to four, with the time of all and the steps of the longest.", "run_times": ["rough r²SCAN relaxations of a search, in our DFT code, 12 runs (174 atoms): 47 to 360 s each on 8 vCPUs (AMD EPYC, Intel Xeon).", "relaxations with a learned potential, and not DFT, 2 runs (174 atoms): 4 to 5 s each on one shared H100.", "rough r²SCAN relaxations of a search, in our DFT code, 18 runs (174 atoms): 193 to 2,363 s each on 4 vCPUs (AMD EPYC, Intel Xeon).", "r²SCAN relaxation and single point, in our DFT code, 3 runs (174 atoms): 165 to 214 s each on 8 vCPUs (AMD EPYC).", "single points in HSE06, DD-PBE0, HISS, with the search for lower states, in our DFT code, 3 runs (174 atoms): 47 to 50 s each on one H100.", "HSE06 relaxation and single point, in our DFT code, 3 runs (174 atoms): 23 to 27 s each on one H100.", "r²SCAN force constants by finite differences, in our DFT code, 3 runs (174 atoms): 199 to 221 s each on 8 vCPUs (AMD EPYC).", "the molecule O₂ in each method, in our DFT code (2 atoms): 76 s on one H200.", "the molecule H₂ in each method, in our DFT code (2 atoms): 63 s on one H200.", "single points in r²SCAN, HSE06, DD-PBE0, HISS, with the search for lower states, in our DFT code (174 atoms): 148 s on one H100.", "single points in HSE06, with the search for lower states, in our DFT code (174 atoms): 44 s on one H100."]}